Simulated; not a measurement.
{"formula": "Ag5Ni2F12", "space_group": "C2/m", "property": "dielectric response", "method": {"name": "r²SCAN+U (U = 2.4 eV on Ni) finite displacements for the vibrations and the Born charges, by forces and Berry phases, and HSE06 perturbation theory for the electronic permittivity, at 0 K, in its magnetic order", "program": "dft", "known_error": "In our tests of this method on magnetic insulators in which HSE06 gave a value, most of them with a U, the electronic permittivity was typically 5% from the measured one (12 crystals, whose mean errors reached 10%), and the static one typically 7% (15, many measured at room temperature, whose mean errors reached 21%), but no tested crystal had a moment on a 4d or 5d metal."}, "notes": ["Perturbation theory here doesn't take r²SCAN with spin, so the electronic permittivity is HSE06's, on the same structure.", "The indices and the reflectance, at normal incidence, hold well below the gap and above the vibrations, and the polarisability is by Clausius and Mossotti's relation. A single permittivity is a mean over directions, and the single index and the reflectance follow from the mean electronic permittivity. The principal indices are listed lowest first, and the birefringence is their spread.", "Tensors have x along a and y in the plane of a and b, and a Born tensor is that of the atom at its site's listed position, with a row for each direction of the field. An element's sites are numbered in the structure's order.", "The listed frequencies are harmonic, at Γ and transverse, with each degenerate set given once. Stability away from Γ wasn't calculated.", "The remaining notes are on the crystal's structure and ground state.", "r²SCAN+U can choose the wrong magnetic order, or give one to a crystal that really has none."], "caution": "Some of these results are doubtful; see the notes after them.", "structure": {"cell": {"a": 12.434, "b": 5.984, "c": 7.321, "beta": 105.37}, "sites": [["Ag", "2a", 0, 0, 0], ["Ag", "4i", 0.2917, 0, 0.6486], ["Ag", "4i", 0.3294, 0, 0.1265], ["Ni", "4h", 0, 0.2452, 0.5], ["F", "4i", 0.0354, 0, 0.3445], ["F", "4i", 0.4742, 0, 0.6637], ["F", "8j", 0.1341, 0.2407, 0.0471], ["F", "8j", 0.1606, 0.2651, 0.6477]], "relaxed_in": "r²SCAN+U (U = 2.4 eV on Ni)", "starting_structure": "a calculated one from the Alexandria database"}, "values": {"static_permittivity": 8.64, "electronic_permittivity": 3.59, "ionic_permittivity": 5.05, "refractive_index": 1.9, "principal_refractive_indices": [1.721, 1.896, 2.054], "birefringence": 0.333, "reflectance_below_the_gap": 0.096, "electronic_polarisability_Å3_per_formula_unit": 29.1, "static_permittivity_tensor": [[8.12, 0, -2.71], [0, 7.12, 0], [-2.71, 0, 10.7]], "electronic_permittivity_tensor": [[3.32, 0, -0.31], [0, 4.22, 0], [-0.31, 0, 3.23]], "born_charges_e": [{"site": "Ag1", "mean": 2.5, "tensor": [[3.4, 0, 0.01], [0, 2.53, 0], [-0.22, 0, 1.56]]}, {"site": "Ag2", "mean": 0.87, "tensor": [[0.95, 0, -0.39], [0, 0.55, 0], [-0.12, 0, 1.11]]}, {"site": "Ag3", "mean": 2.17, "tensor": [[1.55, 0, -0.67], [0, 2.67, 0], [-0.07, 0, 2.3]]}, {"site": "Ni", "mean": 2.11, "tensor": [[1.72, 0, -0.22], [0, 2.37, 0], [0.28, 0, 2.25]]}, {"site": "F1", "mean": -1.18, "tensor": [[-0.8, 0, 0.34], [0, -1.32, 0], [0.19, 0, -1.4]]}, {"site": "F2", "mean": -1.13, "tensor": [[-1.29, 0, 0.08], [0, -1.02, 0], [0.47, 0, -1.07]]}, {"site": "F3", "mean": -1.18, "tensor": [[-1.44, -0.72, 0.17], [-0.82, -1.42, 0.71], [0.05, 0.41, -0.69]]}, {"site": "F4", "mean": -0.87, "tensor": [[-0.47, -0.1, 0.26], [-0.16, -0.83, -0.88], [-0.37, -0.14, -1.3]]}], "infrared_active_frequencies_cm-1": [40, 44, 72, 75, 101, 109, 114, 124, 140, 149, 161, 180, 204, 221, 235, 254, 288, 293, 311, 338, 358, 373, 380, 380, 392, 418, 422], "permittivity_that_each_adds": [1.9, 0.19, 0.03, 0.01, 0.42, 0.34, 0.0, 0.0, 0.02, 0.0, 0.12, 0.21, 0.08, 0.0, 0.05, 0.22, 0.01, 0.0, 0.0, 0.02, 0.14, 0.73, 0.19, 0.01, 0.22, 0.14, 0.0], "other_optical_frequencies_cm-1": [34, 54, 62, 78, 86, 104, 119, 128, 137, 156, 176, 186, 190, 194, 208, 259, 266, 284, 300, 324, 342, 350, 370, 385, 389, 417, 443], "highest_polar_longitudinal_frequency_cm-1": 478}, "ground_state": {"method": "r²SCAN+U", "program": "dft", "energy_above_hull_meV_per_atom": 31, "magnetic_order": "ferrimagnetic", "kind_of_order_is_decided_in_this_method": false}, "notes_on_the_results": {"notes": ["Of the 5.05 that the ions add to the mean permittivity, 1.90 comes from the vibration at 40 cm⁻¹ (kinetic energy 83% Ag and 10% F), 0.73 from that at 373 cm⁻¹ (76% F, 13% Ag and 10% Ni) and 0.42 from that at 101 cm⁻¹ (54% Ag and 43% F). The polar vibrations' mean frequency, weighted by what each adds and taken over inverse squares, is 60 cm⁻¹.", "The lowest optical vibration's kinetic energy is 89% Ag and 11% F, and the highest one's 85% F and 14% Ni.", "Where the gap without exact exchange is narrow or closed, as it is here, HSE06's electronic permittivity can be far off.", "The structure's symmetry forbids piezoelectricity.", "For comparison, the crystal was relaxed again and calculated wholly in PBEsol, with a U of 5 eV on Ag and 6.2 eV on Ni. Its volume there is 1.4% larger. Its gap on the k-mesh is then 1.01 eV. That gives a mean electronic permittivity of 4.05 and a static one of 8.91, with the lowest vibration at 31 cm⁻¹. That relaxation, and any run in PBEsol with phonons or Berry phases, count in this record's times, but not in its values.", "The remaining notes are on the crystal's structure and ground state.", "The magnetic order is undecided, since the lowest states are too close to rank with confidence.", "The gap depends on the order: in r²SCAN+U and on the same k-points, another state, with opposed spins and no net moment, has a gap that is 0.08 eV narrower.", "The crystal has moments on Ag, which has no U, and in our tests on such compounds the gap in r²SCAN+U was typically a third of HSE06's."]}, "run_times": {"this_property": ["r²SCAN+U finite-difference Γ-point phonons with their ground state (19 atoms, 162 k-points, spin-polarised): 12 min on 16 vCPUs (AMD EPYC).", "r²SCAN+U finite-difference Γ-point phonons with their ground state (19 atoms, 560 k-points, spin-polarised): 29 min on 32 vCPUs (AMD EPYC).", "r²SCAN+U single point with Berry-phase polarisation, 34 runs (19 atoms, 245 k-points, spin-polarised): 29 s to 2.4 min each on 16 vCPUs, summing to 41 min.", "HSE06 single point (19 atoms, 36 k-points, spin-polarised): 4.8 min on 16 vCPUs (AMD EPYC).", "HSE06 DFPT permittivity and Born charges with their ground state (19 atoms, 36 k-points, further k-points of its own for the field's response, spin-polarised): 14 min on 32 vCPUs (Intel Xeon).", "PBEsol+U single point, 4 runs (19 atoms, spin-polarised): from 12 s to 18 s (both of those: 48 k-points) on 4 vCPUs (AMD EPYC), summing to 55 s.", "PBEsol+U single point (19 atoms, 162 k-points, spin-polarised): 20 s on 16 vCPUs (AMD EPYC).", "PBEsol+U search for the lowest filling of the orbitals, 2 runs (19 atoms, 15 k-points, spin-polarised, light settings): 13 s each on 4 vCPUs (AMD EPYC).", "PBEsol+U relaxation (19 atoms, 72 k-points, spin-polarised, 7 steps): 23 s on 16 vCPUs (AMD EPYC).", "PBEsol+U single point with band energies, 3 runs (19 atoms, 162 k-points, spin-polarised): from 19 s (bands at 45 k-points) to 30 s (bands at 108 k-points) on 16 vCPUs (AMD EPYC), summing to 74 s.", "PBEsol+U DFPT Γ-point phonons, permittivity and Born charges with their ground state (19 atoms, 96 k-points, further k-points of its own for the field's response, spin-polarised): 3.7 min on 16 vCPUs (AMD EPYC).", "PBEsol+U DFPT Γ-point phonons with their ground state (19 atoms, 360 k-points, spin-polarised): 12 min on 16 vCPUs (AMD EPYC).", "Together these used 43 vCPU-hours."]}}